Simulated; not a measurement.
{"formula": "Ni2Fe3Sb(PO4)6", "space_group": "R3", "property": "band gap", "method": {"name": "HSE06, without phonons or spin–orbit coupling, but for the values that name the coupling", "program": "dft", "known_error": "In our tests on 44 magnetic insulators of 3d metals, HSE06 missed the measured gap, mostly an edge of absorption, by 0.7 eV on average, and was usually too wide."}, "notes": ["Excitations within a partly filled d shell can absorb light far below this gap.", "That is with the moments along c, and is only an estimate, since a magnet's band edges may be other states in the two methods.", "Coordinates of k are in the reciprocal axes of the conventional cell.", "The remaining notes are on the crystal's structure and ground state.", "r²SCAN+U can choose the wrong magnetic order, or give one to a crystal that really has none."], "caution": "The crystal's structure or ground state is in some doubt; see the notes after the results.", "structure": {"cell": {"a": 8.567, "c": 20.5}, "sites": [["Ni", "3a", 0, 0, -0.0011], ["Ni", "3a", 0, 0, 0.4936], ["Fe", "3a", 0, 0, 0.1384], ["Fe", "3a", 0, 0, 0.3498], ["Fe", "3a", 0, 0, 0.6368], ["Sb", "3a", 0, 0, 0.8512], ["P", "9b", 0.0037, 0.7077, 0.243], ["P", "9b", 0.0366, 0.3674, 0.4089], ["O", "9b", 0.0035, 0.1989, 0.8059], ["O", "9b", 0.0008, 0.8013, 0.3048], ["O", "9b", 0.0142, 0.1803, 0.4199], ["O", "9b", 0.0142, 0.8367, 0.9178], ["O", "9b", 0.1413, 0.6782, 0.8485], ["O", "9b", 0.1462, 0.4655, 0.3501], ["O", "9b", 0.1654, 0.6788, 0.2345], ["O", "9b", 0.1688, 0.4824, 0.7354]], "relaxed_in": "r²SCAN+U (U = 2.4 eV on Ni and 2.5 eV on Fe)", "starting_structure": "a calculated one from the Materials Project"}, "values": {"band_gap_eV": 4.13, "gap_type": "direct", "valence_top_at": "Γ", "conduction_bottom_at": "Γ", "least_direct_gap_eV": 4.13, "band_gap_with_spin_orbit_eV": 4.12, "sizes_of_the_largest_moments_within_atomic_spheres_μB": {"Fe": 4.07, "Ni": 1.77}}, "ground_state": {"method": "r²SCAN+U", "program": "dft", "energy_above_hull_meV_per_atom": 22, "band_gap_eV": 2.94, "band_gap_with_spin_orbit_eV": 2.92, "magnetic_order": "ferrimagnetic", "kind_of_order_is_decided_in_this_method": false}, "notes_on_the_results": {"notes": ["Both edges belong to the minority spin.", "The conduction bands are as low at the zone-boundary point k = (0, 0, 1.5), to within 0.01 eV.", "The gap with spin–orbit coupling is HSE06's, less the 0.01 eV that the coupling takes from the gap in r²SCAN+U on this structure.", "The remaining notes are on the crystal's structure and ground state.", "The magnetic order is undecided, since the lowest states are too close to rank with confidence."]}, "run_times": {"this_property": ["HSE06 single point with band energies (36 atoms, 16 k-points, bands at 4 k-points, spin-polarised): 2.1 min on 16 vCPUs (AMD EPYC)."]}}